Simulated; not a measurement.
{"formula": "Ir3Ga2B", "space_group": "Pmm2", "property": "electric field gradients and quadrupole couplings", "method": {"name": "r²SCAN", "program": "dft", "known_error": "These runs use's own PAW data, which differ from the ground state's."}, "notes": ["The gradients are for atoms at rest. Vzz is the tensor's principal value of largest size. A coupling is the size of eQVzz/h, for the isotope's tabulated quadrupole moment Q (Stone, IAEA, INDC(NDS)-0833, 2021). A site's number counts its element's sites in the structure's order.", "Spin–orbit coupling is left out, which can move the gradients at and beside Ir. In our tests it moved some heavy elements' by next to nothing, and Bi's in Bi₂Se₃ by over half."], "caution": "Some of these results are doubtful; see the notes after them.", "structure": {"cell": {"a": 2.831, "b": 2.914, "c": 9.604}, "sites": [["Ir", "1a", 0, 0, 0], ["Ir", "1a", 0, 0, 0.3372], ["Ir", "1b", 0, 0.5, 0.6012], ["Ga", "1d", 0.5, 0.5, 0.1721], ["Ga", "1d", 0.5, 0.5, 0.8278], ["B", "1c", 0.5, 0, 0.5096]], "relaxed_in": "r²SCAN", "starting_structure": "a guess, made by putting other elements into another crystal's structure, and relaxing or resizing it with learned potentials"}, "values": {"sites": {"Ir1": {"Vzz_1e21_V_per_m2": 15.3, "asymmetry": 0.75, "Vzz_axis": "along c", "isotope": "191Ir", "quadrupole_coupling_size_MHz": 302, "highest_NQR_line_MHz": 165}, "Ir2": {"Vzz_1e21_V_per_m2": -14.3, "asymmetry": 0.59, "Vzz_axis": "along a", "isotope": "191Ir", "quadrupole_coupling_size_MHz": 282, "highest_NQR_line_MHz": 149}, "Ir3": {"Vzz_1e21_V_per_m2": -10.8, "asymmetry": 0.99, "isotope": "191Ir", "quadrupole_coupling_size_MHz": 214, "highest_NQR_line_MHz": 123}, "Ga1": {"Vzz_1e21_V_per_m2": 1.88, "asymmetry": 0.93, "isotope": "69Ga", "quadrupole_coupling_size_MHz": 7.79, "highest_NQR_line_MHz": 4.42}, "Ga2": {"Vzz_1e21_V_per_m2": -7.29, "asymmetry": 0.75, "isotope": "69Ga", "quadrupole_coupling_size_MHz": 30.2, "highest_NQR_line_MHz": 16.4}, "B": {"Vzz_1e21_V_per_m2": -0.37, "asymmetry": 0.88, "isotope": "11B", "quadrupole_coupling_size_MHz": 0.363, "highest_NQR_line_MHz": 0.204}}}, "ground_state": {"method": "r²SCAN", "program": "dft", "energy_above_hull_meV_per_atom": 18, "magnetic_order": "none"}, "notes_on_the_results": {"notes": ["By Löwdin's projections in the DFT code, Ir1's d orbitals hold 8.15 electrons, and dxy + dx²−y² − (dxz + dyz)/2 − dz² is −0.09, with z along the axis of Vzz; Ir2's d orbitals hold 8.01 electrons, and dxy + dx²−y² − (dxz + dyz)/2 − dz² is +0.14, with z along the axis of Vzz; Ir3's d orbitals hold 7.86 electrons, and dxy + dx²−y² − (dxz + dyz)/2 − dz² is +0.18, with z along the axis of Vzz. These counts move charge from anions to cations, so they compare only between sites with like neighbours, and to about 0.03 electron. A positive imbalance makes Vzz more positive, but uneven p orbitals, which aren't counted, often outweigh it.", "The gradient at Ir1, Ir2 and Ir3 is less sure than the known error says.", "At Ga1, Ga2 and B, a coarser mesh of k-points may change the gradient by up to a quarter, or by 0.04 × 10²¹ V/m² where it is small.", "Where the asymmetry is near 1, Vzz's sign and axis say little."]}, "run_times": {"this_property": ["r²SCAN single point with electric field gradients (6 atoms, 4,800 k-points): 86 s on 4 vCPUs (Intel Xeon).", "r²SCAN single point with electric field gradients on a coarser k-mesh as a check (6 atoms, 2,380 k-points): 43 s on 4 vCPUs (Intel Xeon).", "r²SCAN single point (6 atoms, 1,144 k-points): 35 s on 4 vCPUs (AMD EPYC).", "Together these used 11 vCPU-minutes."]}}